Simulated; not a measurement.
{"formula": "B4TeO8", "space_group": "C2/c", "property": "band gap under pressure", "method": {"name": "r²SCAN, from cells of slightly less and more volume with the shape and atoms relaxed, at 0 K", "program": "dft", "known_error": "In our tests of r²SCAN on nine mostly stiff crystals without moments, the gap's dE/d ln V was on average 1.0 eV from the measured one and its dE/dP 7 meV per GPa, though a soft crystal's error per GPa can be many times that."}, "notes": ["The slopes leave out spin–orbit coupling, which can change them.", "The remaining notes are on the crystal's structure and ground state.", "The gap in r²SCAN is typically 20 to 30% too narrow, by our tests."], "values": {"gap_slope_with_pressure_meV_per_GPa": 45.0, "gap_slope_with_log_volume_eV": -6.08, "least_direct_gap_slope_with_log_volume_eV": -6.75, "hydrostatic_bulk_modulus_GPa": 135}, "structure": {"cell": {"a": 15.735, "b": 4.236, "c": 7.444, "beta": 114.77}, "sites": [["B", "8f", 0.1409, 0.1788, 0.492], ["B", "8f", 0.1958, 0.3037, 0.1996], ["Te", "4e", 0, 0.5466, 0.25], ["O", "8f", 0.0487, 0.2698, 0.4795], ["O", "8f", 0.1315, 0.3076, 0.2986], ["O", "8f", 0.1583, 0.1475, 0.0151], ["O", "8f", 0.2158, 0.3544, 0.6646]], "relaxed_in": "r²SCAN", "starting_structure": "a guess, made by putting other elements into another crystal's structure, and relaxing or resizing it with learned potentials"}, "ground_state": {"method": "r²SCAN", "program": "dft", "energy_above_hull_meV_per_atom": 11, "band_gap_eV": 4.54, "band_gap_with_spin_orbit_eV": 4.46, "magnetic_order": "none"}, "notes_on_the_results": {"notes": ["With 2% less and more volume (steps of 0.02 in ln V), and the shape and atoms relaxed, the pressure changes by +2.82 and −2.58 GPa, which is a bulk modulus of 135 GPa. Each 1% of volume changes a by 0.28%, b by 0.28% and c by 0.47%, and the angles too.", "The r²SCAN gap changes by +119 meV when squeezed and by −124 meV when stretched, so dE/d ln V is −6.08 eV and dE/dP is 45.0 meV per GPa.", "The least direct gap changes by +131 meV when squeezed and by −139 meV when stretched, so its dE/d ln V is −6.75 eV and its dE/dP is 50.1 meV per GPa."]}, "run_times": {"this_property": ["r²SCAN relaxation in a fixed cell, 7 runs (26 atoms, 200 k-points): from 12 s (1 step) to 25 s (6 steps) on 16 vCPUs (AMD EPYC), summing to 2.4 min.", "r²SCAN single point with band energies, 3 runs (26 atoms, 48 k-points, bands at 45 k-points): 7 to 8 s each on 16 vCPUs (AMD EPYC), summing to 23 s.", "Together these used 44 vCPU-minutes."]}}